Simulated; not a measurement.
{"material": "amorphous Si₄₄Ge₁₆Se₂₆Te₁₄", "nominal_atomic_percent": {"Ge": 16.0, "Se": 26.0, "Si": 44.0, "Te": 14.0}, "how_its_cells_were_made": "A learned potential (a NEP) cooled 6 melts of about 100 atoms (starting temperature 1200 K) at 0.7 K/ps, under 0.3 GPa, and another, PET-MAD, annealed them. VASP, in r²SCAN+rVV10 without spin, then relaxed each glass's atoms and volume at 0 K. The melts were cooled under a load, which was chosen to bring six trial glasses near their measured densities. So fast a quench leaves more disorder than a real glass has, and the composition may really crystallise or unmix.", "cell": "Number 1 of 6. One cell's values scatter about the glass's.", "atoms_in_the_cell": {"Ge": 16, "Se": 26, "Si": 44, "Te": 14}, "structure": {"method": "A learned potential's quench, last relaxed in r²SCAN+rVV10 by our DFT code.", "cubic_cell_side_angstrom": 13.855, "positions_angstrom": {"Ge": [[11.78, 2.64, 4.0], [10.3, 12.14, 0.27], [6.93, 8.21, 6.27], [5.49, 3.54, 2.04], [8.16, 0.73, 1.43], [2.37, 5.15, 6.55], [0.07, 2.44, 12.54], [1.24, 3.42, 10.61], [3.63, 6.72, 3.28], [10.76, 11.78, 7.36], [9.47, 10.39, 12.65], [9.18, 10.03, 5.94], [13.76, 1.09, 3.84], [3.81, 9.17, 2.63], [10.42, 0.15, 8.52], [7.29, 4.24, 3.73]], "Se": [[11.58, 10.85, 9.48], [5.4, 13.19, 3.58], [9.51, 5.03, 2.27], [12.41, 4.61, 0.3], [7.87, 1.8, 3.65], [2.79, 8.78, 7.12], [6.8, 7.8, 12.86], [6.11, 9.72, 3.53], [1.19, 2.97, 2.84], [12.16, 10.32, 3.17], [0.93, 1.56, 6.32], [8.71, 6.97, 9.65], [3.73, 10.0, 0.41], [7.99, 10.85, 9.01], [2.16, 1.8, 13.7], [12.7, 0.89, 9.37], [0.16, 12.7, 1.02], [2.64, 10.67, 4.14], [5.54, 6.44, 4.9], [3.43, 8.68, 10.98], [5.26, 11.47, 6.85], [4.13, 5.48, 1.35], [13.83, 6.84, 8.77], [10.28, 13.2, 4.16], [5.08, 3.97, 12.05], [9.17, 8.29, 2.43]], "Si": [[1.68, 6.24, 4.56], [6.65, 7.31, 10.61], [0.2, 4.91, 3.46], [6.67, 11.74, 2.32], [0.26, 13.69, 7.82], [7.09, 10.09, 12.68], [4.97, 13.37, 13.19], [10.78, 0.24, 12.69], [6.85, 2.54, 12.3], [7.27, 0.95, 10.58], [0.41, 3.8, 6.83], [6.03, 1.44, 0.4], [5.54, 13.23, 10.86], [7.59, 6.34, 7.73], [10.86, 6.84, 2.98], [12.89, 9.37, 13.52], [9.86, 10.24, 3.5], [9.64, 11.4, 10.51], [11.11, 3.39, 1.76], [5.63, 11.3, 0.26], [3.36, 0.15, 10.26], [12.88, 6.22, 1.88], [9.91, 1.99, 0.24], [13.7, 4.54, 9.0], [2.2, 6.82, 8.2], [13.02, 0.31, 11.78], [6.07, 4.61, 8.15], [0.68, 12.54, 12.62], [4.66, 4.67, 6.19], [10.88, 3.87, 7.29], [11.84, 6.81, 5.14], [9.83, 1.49, 4.8], [6.34, 11.0, 10.62], [5.32, 9.1, 9.8], [9.56, 1.95, 7.16], [5.32, 5.39, 10.25], [2.71, 13.8, 12.53], [12.31, 11.17, 1.04], [4.73, 11.31, 4.67], [5.04, 9.19, 7.48], [9.42, 13.76, 10.74], [12.57, 4.51, 5.33], [3.24, 6.5, 10.26], [9.0, 12.25, 2.35]], "Te": [[0.46, 10.25, 11.66], [7.05, 2.01, 8.14], [1.84, 5.5, 12.05], [3.26, 2.4, 9.13], [0.18, 8.15, 5.09], [10.83, 8.15, 12.75], [0.64, 7.88, 0.92], [10.96, 8.32, 6.97], [2.08, 12.33, 8.82], [8.93, 3.87, 12.69], [13.11, 12.1, 6.21], [11.31, 4.37, 9.75], [4.7, 2.7, 4.64], [9.12, 5.25, 6.03]]}}, "density": {"method": "The volume that VASP's r²SCAN+rVV10 gave after the learned potential's quench.", "known_error": "It was about 4% under the measured density in 32 chalcogenide glasses and films.", "g_per_cm3": 3.89}, "thermal_conductivity": {"method": "Calculated by the harmonic theory of Allen and Feldman, in r²SCAN+rVV10 without spin, by our plane-wave PAW DFT code. That relaxed the cell's atoms again at its volume, to 0.003 eV/Å, and found its force constants by perturbation theory, at 300 eV and Γ. They were interpolated to 4×4×4 wavevectors. The long-ranged forces of the Born charges are left out in this cell, where the filled and empty levels at that k-point, which may be a defect's, lie within 0.5 eV, and the levels there are smeared by 0.05 eV. A mode's diffusivity sums its couplings to the others by the heat flux, and we gave that sum's delta function a Gaussian's standard deviation of 0.56 meV, which is four spacings of the lower half of the modes. The modes have Bose–Einstein statistics, and the structure is frozen at every temperature. Anharmonicity, the long free paths of sound waves, any electrons' heat and a film's interfaces are left out.", "known_error": "It usually reads low, and it failed its check on changes. For about 35 chalcogenide glasses and films at room temperature, it gave a median of about 0.75 of the measured value, and 0.6 to 1.15 for eight in ten. Most bulk selenides read about 0.7, as did Ge₂Sb₂Te₅, the best-measured film, while one laboratory's films and two Te-rich glasses mostly read high. It followed the changes among bulk Ge–Ga–Se glasses, but among like tellurides it did worse than assuming none. Other temperatures are unchecked, and many such glasses soften or crystallise below 600 K.", "at_300_k_w_per_m_k": 0.197, "along_x_y_and_z_at_300_k_w_per_m_k": [0.208, 0.189, 0.193], "by_temperature_w_per_m_k": {"100 K": 0.163, "150 K": 0.18, "200 K": 0.189, "250 K": 0.194, "300 K": 0.197, "400 K": 0.2, "500 K": 0.202, "600 K": 0.203}}, "run_times": ["r²SCAN+rVV10 relaxation, perturbation theory and Allen–Feldman sums in our DFT code (100 atoms): 604 s on 16 vCPUs (AMD EPYC)."]}